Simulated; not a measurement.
{"formula": "SrPt(BO3)2", "space_group": "R-3", "property": "relaxed structure and formation energy", "method": {"name": "r²SCAN", "program": "our DFT code", "known_error": "On oxides and halides in our tests, it missed measured formation enthalpies by 0.07 eV per atom and volumes by 1% on average. Its competing phases and elements may have used any of our builds. Put on one zero, their energies agreed within 0.13 meV per atom in nine of ten, but about one magnetic run in fifty ended in another state."}, "notes": ["A learned potential took the relaxation's first steps, and DFT finished it. No distortion of lower symmetry was looked for, except any that an order of spins or orbitals brings, so the crystal may be unstable against one.", "The values with spin–orbit coupling rest on a further run, with no atom moved. All the others leave it out. In our tests on six compounds, our DFT code and VASP differed by 0.01 eV per atom on average in the coupling's effect on the formation energy.", "The hull is built from a list of measured and predicted phases of these elements, in the same method. Most of those were relaxed by a learned potential and then loosely by DFT, which in a few left the potential's cell as it was.", "In our tests the cohesive energies of 22 transition metals missed by 0.4 eV per atom on average, and a compound carries its elements' errors in proportion.", "The formation energy is relative to fcc Sr (ferromagnetic in r²SCAN, unlike the real metal; the moments lower that metal by about 8 meV per Sr atom), fcc Pt, α-rhombohedral B and O₂ molecules.", "Our list of phases has no other structure of this formula, so none was compared.", "In our tests on compounds of Rh, Ir, Pd, Pt or Au with oxygen or a halogen, the gap in r²SCAN was typically 30 to 50% narrower than HSE06's, which may itself be too wide."], "structure": {"cell": {"a": 4.86, "c": 16.907}, "sites": [["Sr", "3a", 0, 0, 0], ["Pt", "3b", 0, 0, 0.5], ["B", "6c", 0, 0, 0.23], ["O", "18f", 0.0338, 0.405, 0.9023]], "relaxed_in": "r²SCAN", "before_relaxation": {"source": "a calculated one, made by putting other elements into a structure from the Materials Project or the Crystallography Open Database and relaxing it with the learned potential PET-OMat", "space_group": "R-3", "cell": {"a": 4.911, "c": 17.074}, "sites": [["Sr", "3a", 0, 0, 0], ["Pt", "3b", 0, 0, 0.5], ["B", "6c", 0, 0, 0.2295], ["O", "18f", 0.0348, 0.4054, 0.9022]]}}, "values": {"formation_energy_eV_per_atom": -2.217, "energy_above_hull_meV_per_atom": 17, "cohesive_energy_eV_per_atom": 5.91, "band_gap_eV": 2.71, "gap_is_direct": false, "least_direct_gap_eV": 2.89, "density_g_per_cm3": 5.77, "volume_Å3_per_atom": 11.53, "magnetic_order": "none", "formation_energy_with_spin_orbit_eV_per_atom": -2.228, "band_gap_with_spin_orbit_eV": 2.67, "least_direct_gap_with_spin_orbit_eV": 2.83, "dimensions_of_bonding": 3, "is_polar": false, "nearest_neighbours_Å": {"B–O": 1.38, "Pt–O": 2.01, "Sr–O": 2.51}, "neighbours": {"Sr": "6 O at 2.51 Å [SrO₆ octahedron, angles 81 to 99°]", "Pt": "6 O at 2.01 Å [PtO₆ octahedron]", "B": "3 O at 1.38 Å", "O": "1 B at 1.38 Å, 1 Pt at 2.01 Å (B–O–Pt 124°) and 1 Sr at 2.51 Å"}, "shortest_distances_of_other_pairs_Å": {"Sr–Pt": 3.98}, "lowest_mixture_of_other_formulas": [{"formula": "SrB2O4", "space_group": "P2_1/c", "share_of_atoms": 0.7, "formation_energy_eV_per_atom": -2.923, "structure_is_by_analogy": true}, {"formula": "PtO2", "space_group": "Pnnm", "share_of_atoms": 0.3, "formation_energy_eV_per_atom": -0.625, "structure_is_from": "the Materials Project"}], "energy_above_that_mixture_meV_per_atom": 17}, "notes_on_the_results": {"notes": ["Through its 6 O, Sr shares corners with 6 Pt and 6 B. Through its 6 O, Pt shares corners with 6 Sr and 6 B. Through its 3 O, B shares corners with 3 Sr and 3 Pt.", "The SrB₂O₄ in the mixture lies 7 meV per atom below a measured form, which is in space group Pbcn (COD 2004652).", "No moments survive from a start with parallel spins.", "The band gap is indirect, from the zone-boundary point k = (0.5, 0, 0.5) to the zone-boundary point k = (0, 0.5, 1). The least direct gap lies at the zone-boundary point k = (0.5, 0, 0.5). Here k is in the reciprocal axes of the conventional cell."]}, "run_times": {"relaxation_and_ground_state": ["The learned potential PET-MAD, first guess at the structure, which DFT may not use (10 atoms): 7 s on 4 vCPUs (AMD EPYC).", "Our DFT code, r²SCAN single point, 3 runs (10 atoms): from 5 s (320 k-points) to 9 s (81 k-points, spin-polarised) on 4 vCPUs (Intel Xeon), summing to 20 s.", "Our DFT code, r²SCAN relaxation (10 atoms, 81 k-points, 5 steps): 7 s on 4 vCPUs (Intel Xeon 6975P-C).", "Our DFT code, r²SCAN single point with band energies, 3 runs (10 atoms, 81 k-points): from 6 s (bands at 38 k-points) to 12 s (bands at 139 k-points) on 4 vCPUs (Intel Xeon 6975P-C), summing to 26 s.", "Our DFT code, r²SCAN+SOC single point with band energies (10 atoms, 4×4×4 k-mesh, bands at 10 k-points): 10 s on 16 vCPUs (Intel Xeon).", "Together these used 6.7 vCPU-minutes."]}}